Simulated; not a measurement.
{"formula": "La(CO3)F", "space_group": "P-62m", "property": "electronic permittivity and Born charges", "method": {"name": "HSE06 perturbation theory, with the ions held, on the structure from r²SCAN", "program": "dft", "known_error": "In our tests of HSE06 on 19 crystals without moments, the electronic permittivity was typically 2% from the measured one, and at worst 35% too low."}, "notes": ["The indices and the reflectance, at normal incidence, hold well below the gap and above the vibrations, and the polarisability is by Clausius and Mossotti's relation. A single permittivity is a mean over directions, and the single index and the reflectance follow from the mean electronic permittivity. The principal indices are listed lowest first, and the birefringence is their spread.", "Tensors have x along a and y in the plane of a and b, and a Born tensor is that of the atom at its site's listed position, with a row for each direction of the field. An element's sites are numbered in the structure's order.", "The structure's stability wasn't tested in HSE06.", "The remaining notes are on the crystal's structure and ground state.", "The gap in r²SCAN is typically 20 to 30% too narrow, by our tests."], "structure": {"cell": {"a": 7.255, "c": 4.922}, "sites": [["La", "3f", 0.3272, 0, 0], ["C", "3g", 0.6014, 0, 0.5], ["O", "3g", 0.423, 0, 0.5], ["O", "6i", 0.6851, 0, 0.2714], ["F", "1a", 0, 0, 0], ["F", "2c", "1/3", "2/3", 0]], "relaxed_in": "r²SCAN", "starting_structure": "a calculated one from the Materials Project"}, "values": {"electronic_permittivity": 2.95, "refractive_index": 1.72, "principal_refractive_indices": [1.679, 1.679, 1.792], "birefringence": 0.113, "reflectance_below_the_gap": 0.07, "electronic_polarisability_Å3_per_formula_unit": 7.03, "electronic_permittivity_tensor": [[2.82, 0, 0], [0, 2.82, 0], [0, 0, 3.21]], "born_charges_e": [{"site": "La", "mean": 4.26, "tensor": [[4.08, 0, 0], [0, 4.41, 0], [0, 0, 4.28]]}, {"site": "C", "mean": 2.31, "tensor": [[2.87, 0, 0], [0, 0.36, 0], [0, 0, 3.69]]}, {"site": "O1", "mean": -1.61, "tensor": [[-2.15, 0, 0], [0, -0.62, 0], [0, 0, -2.07]]}, {"site": "O2", "mean": -1.75, "tensor": [[-1.51, 0, 0.69], [0, -1.18, 0], [0.78, 0, -2.56]]}, {"site": "F1", "mean": -1.56, "tensor": [[-1.98, 0, 0], [0, -1.98, 0], [0, 0, -0.71]]}, {"site": "F2", "mean": -1.41, "tensor": [[-1.7, -0.02, 0], [0.02, -1.7, 0], [0, 0, -0.82]]}]}, "ground_state": {"method": "r²SCAN", "program": "dft", "energy_above_hull_meV_per_atom": 0, "magnetic_order": "none"}, "run_times": {"this_property": ["HSE06 single point (18 atoms, 12 k-points): 14 s on 16 vCPUs (AMD EPYC).", "HSE06 DFPT permittivity and Born charges with their ground state (18 atoms, 12 k-points): 71 s on 16 vCPUs (AMD EPYC).", "Together these used 23 vCPU-minutes."]}}